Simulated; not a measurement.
{"material": "amorphous Ti₆₅Zr₂₇Si₈ oxide", "nominal_atomic_percent": {"O": 66.67, "Si": 2.67, "Ti": 21.67, "Zr": 9.0}, "how_its_cells_were_made": "The learned potential PET-MAD-S 1.6 cooled 6 melts of about 100 atoms (starting temperature 3100 to 3900 K) at 69 to 86 K/ps, with its pressure corrected to DFT's, to 45% of their starting temperature, and then to 300 K in a few ps. VASP, in r²SCAN+rVV10 without spin, then relaxed each glass's atoms and volume at 0 K. Springs kept the hot anions from pairing. So fast a quench leaves more disorder than a real glass has, and the composition may really crystallise or unmix.", "cell": "Number 4 of 5. One cell's values scatter about the glass's.", "atoms_in_the_cell": {"O": 68, "Si": 3, "Ti": 22, "Zr": 9}, "structure": {"method": "A learned potential's quench, last relaxed in r²SCAN+rVV10 by our DFT code.", "cubic_cell_side_angstrom": 10.576, "positions_angstrom": {"O": [[4.47, 2.88, 9.15], [0.3, 7.38, 10.03], [2.9, 8.63, 0.8], [9.69, 0.83, 6.92], [5.36, 1.92, 0.89], [8.21, 9.15, 5.51], [5.48, 8.3, 8.23], [2.08, 0.46, 6.74], [5.83, 4.91, 7.05], [0.27, 9.68, 8.5], [9.26, 4.66, 5.83], [8.19, 2.7, 7.36], [7.86, 9.67, 7.99], [2.75, 0.82, 10.51], [7.14, 6.89, 9.87], [6.13, 9.69, 3.58], [5.25, 2.84, 3.4], [3.45, 1.64, 4.99], [7.26, 10.21, 1.12], [4.68, 5.46, 4.72], [5.81, 10.33, 6.26], [2.63, 8.94, 8.82], [8.87, 0.8, 9.96], [0.21, 3.17, 7.4], [4.23, 10.55, 2.04], [5.54, 7.89, 5.37], [0.37, 9.4, 5.39], [9.85, 3.66, 3.57], [3.94, 0.49, 8.24], [9.61, 7.73, 7.6], [9.3, 5.58, 0.26], [1.61, 9.58, 3.07], [2.01, 3.94, 9.32], [1.81, 6.93, 2.66], [4.37, 8.06, 3.02], [7.08, 6.93, 6.95], [0.84, 1.47, 9.15], [8.91, 5.44, 8.28], [7.48, 4.74, 1.83], [8.88, 8.81, 10.14], [4.81, 5.48, 1.49], [10.35, 6.74, 5.05], [7.64, 6.92, 4.3], [7.86, 1.96, 4.45], [7.79, 3.21, 9.76], [2.57, 6.01, 0.43], [8.29, 2.24, 1.78], [10.18, 3.23, 10.06], [7.16, 4.51, 4.39], [4.1, 6.41, 8.96], [3.06, 3.15, 1.01], [9.26, 9.42, 2.97], [5.04, 7.65, 0.59], [5.9, 4.83, 9.63], [0.45, 9.82, 0.62], [2.34, 3.79, 3.86], [9.87, 6.76, 2.52], [0.73, 4.11, 1.49], [5.2, 2.4, 6.55], [3.65, 9.73, 5.02], [6.41, 1.16, 9.0], [0.36, 1.63, 1.45], [1.04, 5.66, 7.53], [0.44, 1.74, 4.54], [2.36, 1.35, 2.76], [6.97, 7.73, 2.03], [5.31, 9.86, 10.25], [2.74, 3.85, 6.79]], "Si": [[4.83, 8.91, 4.33], [1.5, 4.11, 7.76], [10.49, 8.96, 9.91]], "Ti": [[6.67, 8.83, 6.81], [4.32, 0.75, 6.43], [9.53, 2.2, 8.63], [8.67, 3.73, 0.57], [2.02, 0.13, 8.48], [4.69, 1.2, 9.87], [4.09, 8.27, 9.5], [7.73, 8.69, 3.75], [6.51, 6.27, 1.04], [10.0, 6.07, 6.88], [3.49, 6.97, 1.76], [7.35, 10.27, 9.65], [7.11, 3.04, 3.24], [5.64, 9.29, 1.52], [4.11, 2.0, 2.18], [5.93, 6.32, 8.39], [9.71, 9.59, 6.79], [6.24, 5.96, 5.37], [1.34, 2.54, 0.07], [2.34, 10.23, 1.44], [8.97, 6.79, 9.43], [1.02, 2.94, 3.04]], "Zr": [[6.34, 3.21, 8.17], [9.42, 2.59, 5.6], [3.92, 3.62, 5.25], [1.87, 0.31, 4.67], [0.35, 8.11, 3.67], [9.06, 5.48, 3.95], [3.92, 4.59, 10.26], [0.62, 6.04, 1.07], [9.25, 0.39, 1.39]]}}, "density": {"method": "The volume that VASP's r²SCAN+rVV10 gave after the learned potential's quench.", "known_error": "It was 4% from the measured density (root mean square) in 45 oxide glasses and dense films.", "g_per_cm3": 4.28}, "thermal_conductivity": {"method": "Calculated by the harmonic theory of Allen and Feldman, in r²SCAN+rVV10 without spin, by our plane-wave PAW DFT code. That relaxed the cell's atoms again at its volume, to 0.003 eV/Å, and found its force constants by perturbation theory, at 500 eV and Γ. They were interpolated to 4×4×4 wavevectors, with the long-ranged forces of the Born charges. A mode's diffusivity sums its couplings to the others by the heat flux, and we gave that sum's delta function a Gaussian's standard deviation of 1.2 meV, which is four spacings of the lower half of the modes. The modes have Bose–Einstein statistics, and the structure is frozen at every temperature. Anharmonicity, the long free paths of sound waves, any electrons' heat and a film's interfaces are left out.", "known_error": "It usually reads low, and it failed its check on films. For about 55 bulk oxide glasses at room temperature, it gave a median 0.8 of the measured value, and 0.65 to 1.1 for eight in ten. About a quarter of those were measured as diffusivities, which we multiplied by our own heat capacities. For 19 oxide and nitride films the median was 0.8 too, but that range was 0.5 to 1.6, and it predicted the changes between one laboratory's films no better than assuming none. In–Zn and In–Ga–Zn oxides read 0.45 to 0.75, and no oxide of Hf or Zr could be checked. Other temperatures are nearly unchecked, and the cold values can be much lower still, as Si₃N₄'s was at 100 K.", "at_300_k_w_per_m_k": 1.1, "along_x_y_and_z_at_300_k_w_per_m_k": [1.1, 1.07, 1.12], "by_temperature_w_per_m_k": {"100 K": 0.486, "150 K": 0.718, "200 K": 0.887, "250 K": 1.01, "300 K": 1.1, "400 K": 1.2, "500 K": 1.27, "600 K": 1.3}}, "dielectric_response": {"method": "Perturbation theory in r²SCAN+rVV10 by our DFT code, on a shifted 2×2×2 mesh, with the ions' part from the harmonic modes at Γ. One soft mode can dominate that part in a cell.", "known_error": "These weren't themselves checked against measurements. In 356 oxide cells both constants were a median 2% above those of a method in VASP, whose static constant erred by about 25% against measured oxides. That one was 1.6 to 1.8 times too high for five of nine films with much La or Zr, and only 0.4 to 0.6 of the four highest measured constants, those of Nb₂O₅, SrTa₂O₆, LaLuO₃ and a bismuth borate.", "electronic_dielectric_constant": 5.12, "static_dielectric_constant": 25.7, "mean_born_charges_e": {"O": -2.55, "Si": 3.82, "Ti": 5.07, "Zr": 5.63}}, "notes_on_the_results": {"remarks": ["One melt gave no relaxation. The relaxation stalled."]}, "run_times": ["r²SCAN+rVV10 relaxation, perturbation theory with a field and Allen–Feldman sums in our DFT code (102 atoms): 588 s on 16 vCPUs (AMD EPYC)."]}